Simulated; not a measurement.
{"formula": "Yb7Ni4Sn13", "space_group": "P4/m", "property": "Bader charges", "method": {"name": "r²SCAN, with Bader's analysis of the density", "program": "our DFT code", "known_error": "In our tests on over 100 crystals, our DFT code's and VASP's mean charges of an element differed by 0.01 e in the median, and by about 0.3 e at most, in perchlorates, where our DFT code's match a calculation with all the electrons."}, "notes": ["Sites are numbered by element in the order of the structure's list, and are given only where an element's atoms differ by 0.05 e or more.", "A Bader charge is not an oxidation state: in a salt it's usually smaller, and in an alloy it also counts how the atoms share the space.", "Our own script averages the atoms' charges, and gives any maximum of the density on a bond between two like atoms of a non-metal or metalloid to those atoms.", "Electrons between the atoms, as in an electride, count as an atom's unless the density has a maximum there.", "The values leave out spin–orbit coupling.", "The remaining notes are on the crystal's structure and ground state.", "r²SCAN binds trivalent Yb too weakly, by about 0.6 eV for each Yb atom beyond its usual error, and divalent YbCl₂ by 0.4, in our tests against measurement. It also puts Yb's filled 4f levels too high, which narrows the gap of a compound of divalent Yb or closes it."], "caution": "The crystal's structure or ground state is in some doubt; see the notes after the results.", "values": {"mean_charges_e": {"Yb": 1.35, "Ni": -0.62, "Sn": -0.54}, "charges_of_unlike_sites_e": {"Yb1": 1.35, "Yb2": 1.39, "Yb3": 1.33, "Sn1": -0.8, "Sn2": -0.35, "Sn3": -0.99, "Sn4": -0.21}, "mean_basin_volumes_Å3": {"Yb": 17.8, "Ni": 16.5, "Sn": 28.3}}, "structure": {"cell": {"a": 11.143, "c": 4.496}, "sites": [["Yb", "1a", 0, 0, 0], ["Yb", "2f", 0, 0.5, 0.5], ["Yb", "4k", 0.3276, 0.3396, 0.5], ["Ni", "4j", 0.1216, 0.7254, 0], ["Sn", "1c", 0.5, 0.5, 0], ["Sn", "4j", 0.1095, 0.2864, 0], ["Sn", "4j", 0.2151, 0.5204, 0], ["Sn", "4k", 0.0773, 0.8095, 0.5]], "relaxed_in": "r²SCAN", "starting_structure": "a calculated one from the Materials Project"}, "ground_state": {"method": "r²SCAN", "program": "our DFT code", "energy_above_hull_meV_per_atom": 0, "magnetic_order": "none"}, "notes_on_the_results": {"notes": ["The remaining notes are on the crystal's structure and ground state.", "Spin–orbit coupling takes the ground state's density of states at the Fermi level from 0.71 to 2.30 per eV per atom. So large a change may come from a sharp peak, and is then unreliable."]}, "run_times": {"this_property": ["Our DFT code, r²SCAN single point with Bader charges (24 atoms, 192 k-points): 2.3 min on 16 vCPUs (Intel Xeon)."]}}